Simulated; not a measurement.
{"formula": "Cu2InBSe4", "space_group": "I-4", "property": "point defect", "of": {"defect": "Cu vacancy", "site": ["Cu", "2c", 0, 0.5, 0.25]}, "method": {"name": "HSE06 supercell at one k-point, with the atoms held where r²SCAN left them after a search in PBEsol, and corrected for its size", "program": "VASP 6.6.1, with our DFT code for the band gap and the permittivities, and pydefect 0.10.1 for the correction"}, "notes": ["Charges from +1 to −1 were calculated, in a supercell of 48 atoms whose images lie 10.3 Å apart. There, at one mean-value k-point, away from Γ, VASP relaxed seven defect structures with PBEsol, and then, with r²SCAN, the best at each charge that the defect held. A relaxation stops, often at its first step in the second functional, once it is predicted to gain under 4 meV more in the first or 8 meV in the second, and that gain is counted. One that runs out of steps may have up to 50 meV left. The size correction (after Kumagai and Oba) uses a static permittivity of 11.8. Of two sites it is on the one that is lowest at a charge of −1, by 0.10 eV in PBEsol. Its other charges were started only there, and on another site its levels may differ.", "A shallow level's depth isn't the hybrid's own, since the model takes its mass and permittivity from the study in r²SCAN.", "The remaining notes are on the crystal's structure and ground state.", "r²SCAN puts Cu's and Ag's filled d levels too high, so such a compound's gap is typically 0.6 to 1.1 eV too narrow, and can close."], "caution": "Some of these results are doubtful; see the notes after them.", "structure": {"cell": {"a": 5.515, "c": 10.827}, "sites": [["Cu", "2a", 0, 0, 0], ["Cu", "2c", 0, 0.5, 0.25], ["In", "2b", 0, 0, 0.5], ["B", "2d", 0, 0.5, 0.75], ["Se", "8g", 0.2059, 0.2615, 0.8579]], "relaxed_in": "r²SCAN", "starting_structure": "a calculated one from the Open Quantum Materials Database"}, "values": {"host_band_gap_eV": 1.72, "stable_charges": [0, -1], "transition_levels": [{"charges": "0/-1", "above_valence_band_eV": 0.09, "below_conduction_band_eV": 1.63, "kind": "shallow acceptor"}]}, "ground_state": {"method": "r²SCAN", "program": "our DFT code", "energy_above_hull_meV_per_atom": 51, "magnetic_order": "none"}, "notes_on_the_results": {"notes": ["VASP then ran HSE06 on two of the defect's structures and on the perfect cell, with the atoms held. Those are the states that were stable in r²SCAN or might become so, and the hybrid hasn't tested any other charge. The valence-band top is the perfect cell's highest level, moved by r²SCAN's step from its k-point to the true top, and the gap of 1.7 eV is HSE06's by our DFT code.", "As the Fermi level rises through the gap, the defect's charge goes from 0 to −1. (0/−1) is shallow: no deeper state of its hole was found, and a hydrogen-like model with a calculated band mass of 0.89 free-electron masses binds it by roughly 0.087 eV. No positive state was found to be stable in the gap.", "Counting from the valence-band top, the study from r²SCAN's energies, in the same gap, has (0/−1) shallow, about 0.087 eV from the valence-band top by a hydrogen-like model.", "At a charge of −1, its 4 nearest Se (at first 2.46 Å away) move about 0.05 Å inwards.", "In HSE06 some of the charge is in a band at a charge of 0, so that state is left out.", "These further numbers aren't settled. A state at a charge of 0 isn't counted, since some of the charge is in a band. If it is counted, then by HSE06's own states, at 0 and −1, (0/−1) lies 0.22 eV above the valence-band top. The energy of so spread a hole depends on the cell. At its one k-point, the perfect crystal's highest filled level lies 0.09 eV below the valence-band top, and the hole gains up to 0.13 eV by exchange with itself."], "on_the_method": {"known_error": "This sort of defect wasn't checked systematically, but donors' levels deeper than 0.1 eV were 0.3 eV from measured ones on average, and anion vacancies' 0.5 eV."}}, "run_times": {"this_property": ["Our DFT code, r²SCAN single point (8 atoms, 4×4×4 k-mesh): 8 s on 4 vCPUs (AMD EPYC).", "Our DFT code, HSE06 single point with band energies (8 atoms, 5×5×5 k-mesh, bands at 2 k-points): 72 s on 16 vCPUs (AMD EPYC).", "Our DFT code, r²SCAN single point with band energies (8 atoms, 128 k-points, bands at 4 k-points): 11 s on 4 vCPUs (AMD EPYC).", "Our DFT code, r²SCAN DFPT Γ-point phonons, permittivity and Born charges with their ground state (8 atoms, 128 k-points, 432-point k-mesh for the density and further k-points of its own for the field's response): 2.2 min on 16 vCPUs (AMD EPYC).", "pydefect, finite-size charge corrections, 7 runs: 2 to 3 s each on 4 vCPUs, summing to 15 s.", "Its runs, timed or not, include those on the perfect crystal, and the semilocal search for the defect's structures."]}}